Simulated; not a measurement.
{"formula": "Sr3Co2IrO9", "space_group": "C2", "property": "band gap", "method": {"name": "HSE06, without phonons or spin–orbit coupling", "program": "dft", "known_error": "In our tests on 44 magnetic insulators of 3d metals, HSE06 missed the measured gap, mostly an edge of absorption, by 0.7 eV on average, and was usually too wide."}, "notes": ["Whether the gap is direct is judged in the zone of the magnetic cell, which is twice as large as the crystal's primitive cell and folds its bands.", "Spin–orbit coupling, which is left out, may change this gap.", "An atomic sphere holds only a third to three quarters of a 4d or 5d ion's spin.", "The remaining notes are on the crystal's structure and ground state.", "The magnetic orders were compared without spin–orbit coupling, which is strong on Ir, and can change which is lowest.", "r²SCAN+U can choose the wrong magnetic order, or give one to a crystal that really has none.", "With a U, an order of the d orbitals can distort a crystal far more than it really does."], "caution": "Some of these results are doubtful; see the notes after them.", "structure": {"cell": {"a": 9.669, "b": 5.518, "c": 6.781, "beta": 90.81}, "sites": [["Sr", "2a", 0, 0, 0], ["Sr", "4c", 0.1659, 0.4996, 0.3285], ["Co", "4c", 0.1666, 0.5018, 0.8509], ["Ir", "2b", 0, 0.0023, 0.5], ["O", "2a", 0, 0.4862, 0], ["O", "4c", 0.0831, 0.7583, 0.6638], ["O", "4c", 0.0864, 0.2526, 0.6593], ["O", "4c", 0.1597, 0.9996, 0.3349], ["O", "4c", 0.2464, 0.232, 0.0024]], "relaxed_in": "r²SCAN+U (U = 2.3 eV on Co)", "starting_structure": "a calculated one from the Alexandria database"}, "values": {"band_gap_eV": 1.63, "gap_type": "direct", "least_direct_gap_eV": 1.63, "band_gap_with_spin_orbit_eV": null, "sizes_of_the_largest_moments_within_atomic_spheres_μB": {"Co": 2.91, "Ir": 1.25, "O": 0.23}}, "ground_state": {"method": "r²SCAN+U", "program": "dft", "energy_above_hull_meV_per_atom": 20, "band_gap_eV": 0.57, "band_gap_with_spin_orbit_eV": 0.48, "magnetic_order": "antiferromagnetic", "kind_of_order_is_decided_in_this_method": false}, "notes_on_the_results": {"notes": ["HSE06 can hold up moments and open a false gap in a compound of a 4d or 5d metal that is really a metal, as many ruthenates and molybdates are.", "HSE06 with spin–orbit coupling isn't set up here for magnets. The change that the coupling makes in r²SCAN+U would leave a gap of 1.54 eV, but what it does to this partly filled shell there needn't hold in HSE06.", "The remaining notes are on the crystal's structure and ground state.", "The crystal's relaxation began in space group P-3m1 with 15 atoms in the primitive cell, and didn't keep that symmetry."]}, "run_times": {"this_property": ["HSE06 single point with band energies (30 atoms, 30 k-points, bands at 6 k-points, spin-polarised): 2.2 min on 16 vCPUs (AMD EPYC)."]}}